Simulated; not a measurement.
{"material": "TiRu on BeTe(110)", "family": "metallic compounds on III–V and II–VI semiconductors", "design": {"semiconductor": "BeTe", "face": "(110)", "contact": "TiRu"}, "name": "TiRu on BeTe(110)", "semiconductor": "BeTe", "semiconductor_face": "(110)", "contact": "TiRu", "contact_structure": "relaxed from COD 1537946", "contact_space_group": "Pm-3m", "spin": "none, so any magnetic order is left out", "terminating_element": null, "segregated_element": null, "method": "Periodic cells of alternating semiconductor and contact, each with two interfaces and its own orientation of the contact, which takes the strain. The learned potential PET-MAD chose each cell's endings and arrangement. Our DFT code then relaxed all but the semiconductor's middle in r²SCAN (PAW, 480 eV). A barrier joins r²SCAN's Fermi level to the bulk's HSE06 band edges through the electrostatic potential in that middle, with spin–orbit coupling in the valence edge. It and the interface energy are means of the cell's two interfaces. The interface energy is against the bulk semiconductor and the strained contact, whose strain energy is the learned potential's, at the chemical potentials given, which are in the middle of any range that is left free, and against the pure element for any added atoms. That with no reservoir has each cell at the potentials that favour it least, of those that the two crystals allow. A relaxation has settled once its forces are under 0.12 eV/Å and the next step promises under 0.03 eV, or once they are under 0.35 eV/Å and two steps have gained under 0.03 eV.", "check_against_measurements": {"summary": "This method failed its comparison with measurements on such contacts. Against 47 published barriers of cleanly laid contacts on III–V crystals, nearly all pure metals and two on an antimony-covered face, it was 0.30 eV off (root mean square), and 0.19 eV too low on average. The difference between two contacts on one crystal was 0.22 eV off, which is worse than the 0.17 eV of predicting none, though the difference between two semiconductors under one metal did beat that. These compounds, the ordered alloys and interface energies are unchecked. So these values are this method's, and aren't known to be a real contact's.", "properties": {}}, "notes": ["every interface is clean and at 0 K; the search lets the outer 3 to 4 Å of each crystal mix, which for a reactive metal can take up most or all of the contact, as that may be only 11 Å thick", "the search is short and can miss the lowest arrangement, and the barriers have no image lowering or band bending", "the k-mesh is shifted to leave out the zone's centre, so states at a band's very edge aren't sampled; a negative barrier means that the Fermi level lies in the band, and its size is rough", "VASP supplied the band edges' small steps from the k-mesh to the true extrema, and the spin–orbit shift", "the comparison with measurements above has no II–VI crystal; in a separate one, electron barriers on ZnS, ZnTe and CdTe were nearly 0.4 eV too low"], "caution": "Some of these results are doubtful; see the notes after them.", "electron_barrier_eV": 1.7, "hole_barrier_eV": 0.71, "hse06_band_gap_eV": 2.41, "interface_energy_J_per_m2": 1.4, "interface_energy_with_no_reservoir_J_per_m2": 2.16, "values_are": "means over the cells", "cells_without_a_result": 0, "barrier_standard_error_eV": 0.2, "barrier_standard_error_is": "from the difference between a cell's two interfaces", "chemical_potentials_against_the_elements_eV": {"Be": -0.47, "Te": -0.47, "Ti": -0.85, "Ru": -0.85}, "cells": [{"contact_face": "(100)", "contact_strains_percent": [3.2, -2.7], "area_angstrom2": 113.3, "formula": "Be56Ru48Te66Ti60", "electron_barrier_eV": 2.0, "hole_barrier_eV": 0.41, "interface_energy_J_per_m2": 1.42, "rough_electron_barriers_at_the_semiconductors_upper_and_lower_faces_from_the_field_in_its_middle_eV": [2.16, 1.83], "k_mesh": [4, 2, 1], "largest_force_eV_per_angstrom": 0.067, "relaxation_settled": true, "thickest_mixed_layer_angstrom": 0.0, "contact_atoms": 108, "contact_atoms_over_3.6_angstrom_from_the_semiconductors": 75, "structure_from_the_learned_potential": {"lattice_angstrom": [[-8.005, 5.66, 0.0], [-4.002, -11.32, 0.0], [2.162, -4.289, 41.666]], "species": ["Ti", "Ti", "Ti", "Ti", "Ti", "Ti", "Ti", "Ti", "Ti", "Ti", "Ti", "Ti", "Ru", "Ru", "Ru", "Ru", "Ru", "Ru", "Ru", "Ru", "Ru", "Ru", "Ru", "Ru", "Ti", "Ti", "Ti", "Ti", "Ti", "Ti", "Ti", "Ti", "Ti", "Ti", "Ti", "Ti", "Te", "Te", "Te", "Te", "Te", "Te", "Te", "Te", "Te", "Te", "Te", "Be", "Be", "Be", "Be", "Be", "Be", "Be", "Be", "Be", "Be", "Te", "Te", "Te", "Te", "Te", "Te", "Te", "Te", "Te", "Te", "Be", "Be", "Be", "Be", "Be", "Te", "Te", "Te", "Te", "Te", "Be", "Be", "Be", "Be", "Be", "Te", "Te", "Te", "Te", "Te", "Be", "Be", "Be", "Be", "Be", "Te", "Te", "Te", "Te", "Te", "Be", "Be", "Be", "Be", "Be", "Te", "Te", "Te", "Te", "Te", "Be", "Be", "Be", "Be", "Be", "Te", "Te", "Te", "Te", "Te", "Be", "Be", "Be", "Be", "Be", "Te", "Te", "Te", "Te", "Te", "Be", "Be", "Be", "Be", "Be", "Te", "Te", "Te", "Te", "Te", "Be", "Be", "Be", "Be", "Be", "Be", "Be", "Be", "Be", "Be", "Te", "Te", "Te", "Te", "Te", "Te", "Te", "Te", "Te", "Te", "Be", "Ti", "Ti", "Ti", "Ti", "Ti", "Ti", "Ti", "Ti", "Ti", "Ti", "Ti", "Ti", "Ru", "Ru", "Ru", "Ru", "Ru", "Ru", "Ru", "Ru", "Ru", "Ru", "Ru", "Ru", "Ti", "Ti", "Ti", "Ti", "Ti", "Ti", "Ti", "Ti", "Ti", "Ti", "Ti", "Ti", "Ru", "Ru", "Ru", "Ru", "Ru", "Ru", "Ru", "Ru", "Ru", "Ru", "Ru", "Ru", "Ti", "Ti", "Ti", "Ti", "Ti", "Ti", "Ti", "Ti", "Ti", "Ti", "Ti", "Ti", "Ru", "Ru", "Ru", "Ru", "Ru", "Ru", "Ru", "Ru", "Ru", "Ru", "Ru", "Ru"], "cartesian_positions_angstrom": [[-2.277, -4.069, -18.449], [-3.279, -6.9, -18.447], [-5.285, -3.136, -18.431], [-4.28, -0.278, -18.424], [-7.273, 0.66, -18.425], [-1.276, -1.236, -18.438], [-4.279, -9.729, -18.455], [-8.28, -2.198, -18.428], [-3.284, 2.526, -18.428], [-6.283, -5.942, -18.426], [-9.276, -5.003, -18.424], [-6.278, 3.467, -18.417], [-3.321, -2.168, -16.931], [-5.317, -7.833, -16.942], [-7.248, 5.352, -16.931], [-8.281, -6.9, -16.909], [-9.241, -0.311, -16.926], [-4.263, -5.02, -16.835], [-6.28, -1.241, -16.899], [-8.304, 2.542, -16.825], [-10.304, -3.121, -16.83], [-2.262, 0.643, -16.824], [-7.282, -4.07, -16.791], [-5.282, 1.593, -16.785], [-3.297, -6.9, -15.36], [-2.292, -4.06, -15.368], [-7.335, 0.619, -15.323], [-8.286, -2.143, -15.331], [-4.293, -0.341, -15.316], [-5.246, -3.087, -15.332], [-1.28, -1.233, -15.341], [-4.289, -9.732, -15.356], [-7.248, -8.7, -15.304], [-6.316, -6.031, -15.295], [-6.265, 3.568, -15.29], [-9.341, -5.093, -15.289], [-6.293, -1.242, -13.462], [-9.563, -0.248, -13.463], [-4.993, -7.889, -13.427], [-3.02, -2.233, -13.435], [-7.586, 5.415, -13.4], [-8.284, -6.891, -13.366], [-6.006, 1.51, -10.163], [-5.991, -4.16, -10.174], [-9.999, -4.132, -10.147], [-2.014, 1.493, -10.138], [-1.997, -4.145, -10.085], [-3.998, -10.936, -9.567], [-8.0, -5.286, -9.573], [-4.016, 0.38, -9.529], [-4.007, -5.277, -9.521], [-7.994, 0.386, -9.52], [-6.004, 2.804, -8.066], [-6.004, -2.872, -8.07], [-6.01, -8.52, -8.059], [-10.002, -2.854, -8.055], [-1.997, -2.83, -8.029], [-7.996, 4.243, -8.008], [-8.005, -7.084, -8.01], [-4.011, -1.432, -7.996], [-4.005, -7.097, -8.0], [-7.997, -1.435, -7.998], [-6.004, -4.245, -6.004], [-6.004, 1.415, -6.004], [-2.001, -4.245, -6.004], [-6.004, -9.905, -6.004], [-10.006, -4.245, -6.004], [-4.002, 0.0, -6.004], [-8.005, -5.66, -6.004], [0.0, 0.0, -6.004], [-4.002, -5.66, -6.004], [-8.005, 0.0, -6.004], [-4.002, -1.415, -4.002], [-8.005, -7.075, -4.002], [-8.005, 4.245, -4.002], [-4.002, -7.075, -4.002], [-8.005, -1.415, -4.002], [-6.004, -8.49, -4.002], [-6.004, -2.83, -4.002], [-10.006, -2.83, -4.002], [-2.001, -2.83, -4.002], [-6.004, 2.83, -4.002], [-6.004, -9.905, -2.001], [-6.004, -4.245, -2.001], [-10.006, -4.245, -2.001], [-2.001, -4.245, -2.001], [-6.004, 1.415, -2.001], [-4.002, -5.66, -2.001], [-4.002, 0.0, -2.001], [-8.005, 0.0, -2.001], [-4.002, -11.32, -2.001], [-8.005, -5.66, -2.001], [-4.002, -7.075, 0.0], [-4.002, -1.415, 0.0], [-8.005, -1.415, 0.0], [-8.005, 4.245, 0.0], [-8.005, -7.075, 0.0], [-2.001, -2.83, 0.0], [-6.004, -8.49, 0.0], [-6.004, 2.83, 0.0], [-10.006, -2.83, 0.0], [-6.004, -2.83, 0.0], [-2.001, -4.245, 2.001], [-6.004, -9.905, 2.001], [-6.004, 1.415, 2.001], [-10.006, -4.245, 2.001], [-6.004, -4.245, 2.001], [-4.002, -11.32, 2.001], [-4.002, -5.66, 2.001], [-8.005, -5.66, 2.001], [-8.005, 0.0, 2.001], [-4.002, 0.0, 2.001], [-8.005, 4.245, 4.002], [-4.002, -7.075, 4.002], [-8.005, -7.075, 4.002], [-8.005, -1.415, 4.002], [-4.002, -1.415, 4.002], [-10.006, -2.83, 4.002], [-2.001, -2.83, 4.002], [-6.004, -2.83, 4.002], [-6.004, 2.83, 4.002], [-6.004, -8.49, 4.002], [-10.006, -4.245, 6.004], [-2.001, -4.245, 6.004], [-6.004, -4.245, 6.004], [-6.004, 1.415, 6.004], [-6.004, -9.905, 6.004], [-8.005, 0.0, 6.004], [-4.002, -11.32, 6.004], [-4.002, 0.0, 6.004], [-8.005, -5.66, 6.004], [-4.002, -5.66, 6.004], [-8.008, -1.419, 7.932], [-7.967, 4.232, 7.989], [-4.011, -1.387, 7.982], [-8.018, -7.15, 7.99], [-4.031, -7.062, 8.048], [-6.021, -2.797, 7.953], [-1.995, -2.773, 7.953], [-10.01, -2.777, 7.991], [-6.001, -8.55, 8.097], [-6.017, 2.726, 8.132], [-4.046, -5.31, 9.753], [-8.073, 0.056, 9.799], [-7.985, 5.763, 9.844], [-7.929, -5.651, 9.862], [-3.959, -0.002, 10.001], [-1.935, -4.136, 9.91], [-9.946, -4.213, 10.001], [-6.116, -4.057, 9.981], [-1.973, 1.426, 10.176], [-6.037, 1.322, 10.284], [-3.575, -1.687, 11.862], [-7.873, -7.164, 11.974], [-8.753, -1.124, 12.029], [-7.555, 4.772, 12.076], [-4.224, -5.773, 12.178], [-9.923, -3.476, 12.362], [-6.129, 3.016, 13.76], [-2.082, -4.767, 13.865], [-4.911, -3.567, 13.867], [-3.123, 2.161, 13.956], [-1.374, -1.766, 13.94], [-9.163, -5.619, 13.906], [-4.064, -10.254, 14.016], [-3.044, -7.425, 13.986], [-7.182, 0.105, 14.052], [-6.118, -6.412, 14.032], [-8.044, -2.822, 14.091], [-4.162, -0.731, 14.212], [-8.148, 2.01, 15.42], [-10.103, -3.665, 15.48], [-5.14, 1.128, 15.481], [-5.135, -8.353, 15.484], [-2.123, 0.139, 15.497], [-7.131, 4.839, 15.523], [-6.115, -1.756, 15.526], [-7.078, -4.61, 15.525], [-3.141, -2.712, 15.546], [-8.135, -7.428, 15.545], [-4.07, -5.525, 15.571], [-9.1, -0.83, 15.588], [-6.139, 2.957, 17.018], [-2.099, -4.588, 17.067], [-5.106, -3.645, 17.071], [-1.121, -1.76, 17.057], [-3.124, 2.025, 17.068], [-9.12, -5.536, 17.063], [-4.126, -10.247, 17.071], [-7.116, 0.141, 17.081], [-3.113, -7.428, 17.089], [-6.108, -6.473, 17.098], [-8.101, -2.716, 17.108], [-4.126, -0.799, 17.131], [-2.115, 0.134, 18.611], [-7.129, 4.846, 18.6], [-8.125, -7.416, 18.614], [-3.116, -2.699, 18.628], [-8.12, 2.018, 18.594], [-5.119, 1.08, 18.608], [-4.108, -5.533, 18.631], [-9.116, -0.818, 18.632], [-6.119, -1.756, 18.628], [-5.118, -8.361, 18.613], [-10.116, -3.65, 18.607], [-7.107, -4.591, 18.624], [-1.117, -1.756, 20.147], [-6.12, 2.962, 20.132], [-3.118, 2.019, 20.153], [-2.115, -4.584, 20.158], [-7.119, 0.133, 20.154], [-4.117, -0.811, 20.17], [-3.113, -7.419, 20.159], [-8.116, -2.702, 20.16], [-5.115, -3.642, 20.161], [-4.12, -10.246, 20.151], [-9.12, -5.532, 20.146], [-6.117, -6.475, 20.162], [-2.115, 0.131, 21.692], [-7.122, 4.849, 21.678], [-8.124, -7.415, 21.701], [-3.117, -2.698, 21.716], [-8.118, 2.018, 21.699], [-5.116, 1.075, 21.686], [-4.114, -5.529, 21.704], [-9.122, -0.811, 21.694], [-6.121, -1.754, 21.709], [-5.118, -8.36, 21.71], [-10.118, -3.645, 21.698], [-7.114, -4.589, 21.694]]}, "structure_relaxed_in_r2scan": {"lattice_angstrom": [[-8.005, 5.66, 0.0], [-4.002, -11.32, 0.0], [2.149, -4.268, 41.753]], "species": ["Ti", "Ti", "Ti", "Ti", "Ti", "Ti", "Ti", "Ti", "Ti", "Ti", "Ti", "Ti", "Ru", "Ru", "Ru", "Ru", "Ru", "Ru", "Ru", "Ru", "Ru", "Ru", "Ru", "Ru", "Ti", "Ti", "Ti", "Ti", "Ti", "Ti", "Ti", "Ti", "Ti", "Ti", "Ti", "Ti", "Te", "Te", "Te", "Te", "Te", "Te", "Te", "Te", "Te", "Te", "Te", "Be", "Be", "Be", "Be", "Be", "Be", "Be", "Be", "Be", "Be", "Te", "Te", "Te", "Te", "Te", "Te", "Te", "Te", "Te", "Te", "Be", "Be", "Be", "Be", "Be", "Te", "Te", "Te", "Te", "Te", "Be", "Be", "Be", "Be", "Be", "Te", "Te", "Te", "Te", "Te", "Be", "Be", "Be", "Be", "Be", "Te", "Te", "Te", "Te", "Te", "Be", "Be", "Be", "Be", "Be", "Te", "Te", "Te", "Te", "Te", "Be", "Be", "Be", "Be", "Be", "Te", "Te", "Te", "Te", "Te", "Be", "Be", "Be", "Be", "Be", "Te", "Te", "Te", "Te", "Te", "Be", "Be", "Be", "Be", "Be", "Te", "Te", "Te", "Te", "Te", "Be", "Be", "Be", "Be", "Be", "Be", "Be", "Be", "Be", "Be", "Te", "Te", "Te", "Te", "Te", "Te", "Te", "Te", "Te", "Te", "Be", "Ti", "Ti", "Ti", "Ti", "Ti", "Ti", "Ti", "Ti", "Ti", "Ti", "Ti", "Ti", "Ru", "Ru", "Ru", "Ru", "Ru", "Ru", "Ru", "Ru", "Ru", "Ru", "Ru", "Ru", "Ti", "Ti", "Ti", "Ti", "Ti", "Ti", "Ti", "Ti", "Ti", "Ti", "Ti", "Ti", "Ru", "Ru", "Ru", "Ru", "Ru", "Ru", "Ru", "Ru", "Ru", "Ru", "Ru", "Ru", "Ti", "Ti", "Ti", "Ti", "Ti", "Ti", "Ti", "Ti", "Ti", "Ti", "Ti", "Ti", "Ru", "Ru", "Ru", "Ru", "Ru", "Ru", "Ru", "Ru", "Ru", "Ru", "Ru", "Ru"], "cartesian_positions_angstrom": [[-2.287, -4.062, -18.489], [-3.288, -6.894, -18.49], [-5.296, -3.131, -18.472], [-4.287, -0.272, -18.472], [-7.28, 0.667, -18.472], [-1.285, -1.231, -18.485], [-4.29, -9.722, -18.495], [-8.291, -2.193, -18.472], [-3.296, 2.531, -18.472], [-6.291, -5.934, -18.468], [-9.284, -4.996, -18.472], [-6.29, 3.471, -18.465], [-3.32, -2.164, -16.97], [-5.323, -7.825, -16.975], [-7.259, 5.362, -16.981], [-8.292, -6.892, -16.956], [-9.256, -0.299, -16.977], [-4.277, -5.008, -16.914], [-6.288, -1.232, -16.957], [-8.302, 2.546, -16.908], [-10.303, -3.12, -16.912], [-2.276, 0.654, -16.91], [-7.29, -4.064, -16.882], [-5.288, 1.601, -16.877], [-3.285, -6.894, -15.456], [-2.286, -4.062, -15.442], [-7.337, 0.598, -15.402], [-8.279, -2.114, -15.405], [-4.309, -0.35, -15.404], [-5.251, -3.061, -15.402], [-1.281, -1.228, -15.441], [-4.279, -9.734, -15.434], [-7.243, -8.702, -15.388], [-6.308, -6.02, -15.39], [-6.276, 3.574, -15.375], [-9.346, -5.085, -15.38], [-6.295, -1.234, -13.503], [-9.58, -0.254, -13.504], [-4.962, -7.87, -13.491], [-3.005, -2.22, -13.497], [-7.616, 5.409, -13.454], [-8.28, -6.885, -13.457], [-6.009, 1.499, -10.147], [-5.996, -4.18, -10.155], [-9.996, -4.142, -10.137], [-2.017, 1.474, -10.127], [-1.997, -4.153, -10.072], [-3.993, -10.966, -9.577], [-8.006, -5.306, -9.561], [-4.017, 0.357, -9.528], [-4.001, -5.3, -9.521], [-7.998, 0.366, -9.52], [-6.005, 2.804, -8.053], [-6.002, -2.869, -8.058], [-6.01, -8.523, -8.052], [-10.0, -2.857, -8.046], [-1.999, -2.835, -8.02], [-7.998, 4.232, -8.001], [-8.007, -7.098, -8.002], [-4.012, -1.442, -7.99], [-4.005, -7.109, -7.994], [-7.998, -1.446, -7.995], [-6.004, -4.245, -6.004], [-6.004, 1.415, -6.004], [-2.001, -4.245, -6.004], [-6.004, -9.905, -6.004], [-10.006, -4.245, -6.004], [-4.002, 0.0, -6.004], [-8.005, -5.66, -6.004], [0.0, 0.0, -6.004], [-4.002, -5.66, -6.004], [-8.005, 0.0, -6.004], [-4.002, -1.415, -4.002], [-8.005, -7.075, -4.002], [-8.005, 4.245, -4.002], [-4.002, -7.075, -4.002], [-8.005, -1.415, -4.002], [-6.004, -8.49, -4.002], [-6.004, -2.83, -4.002], [-10.006, -2.83, -4.002], [-2.001, -2.83, -4.002], [-6.004, 2.83, -4.002], [-6.004, -9.905, -2.001], [-6.004, -4.245, -2.001], [-10.006, -4.245, -2.001], [-2.001, -4.245, -2.001], [-6.004, 1.415, -2.001], [-4.002, -5.66, -2.001], [-4.002, 0.0, -2.001], [-8.005, 0.0, -2.001], [-4.002, -11.32, -2.001], [-8.005, -5.66, -2.001], [-4.002, -7.075, 0.0], [-4.002, -1.415, 0.0], [-8.005, -1.415, 0.0], [-8.005, 4.245, 0.0], [-8.005, -7.075, 0.0], [-2.001, -2.83, 0.0], [-6.004, -8.49, 0.0], [-6.004, 2.83, 0.0], [-10.006, -2.83, 0.0], [-6.004, -2.83, 0.0], [-2.001, -4.245, 2.001], [-6.004, -9.905, 2.001], [-6.004, 1.415, 2.001], [-10.006, -4.245, 2.001], [-6.004, -4.245, 2.001], [-4.002, -11.32, 2.001], [-4.002, -5.66, 2.001], [-8.005, -5.66, 2.001], [-8.005, 0.0, 2.001], [-4.002, 0.0, 2.001], [-8.005, 4.245, 4.002], [-4.002, -7.075, 4.002], [-8.005, -7.075, 4.002], [-8.005, -1.415, 4.002], [-4.002, -1.415, 4.002], [-10.006, -2.83, 4.002], [-2.001, -2.83, 4.002], [-6.004, -2.83, 4.002], [-6.004, 2.83, 4.002], [-6.004, -8.49, 4.002], [-10.006, -4.245, 6.004], [-2.001, -4.245, 6.004], [-6.004, -4.245, 6.004], [-6.004, 1.415, 6.004], [-6.004, -9.905, 6.004], [-8.005, 0.0, 6.004], [-4.002, -11.32, 6.004], [-4.002, 0.0, 6.004], [-8.005, -5.66, 6.004], [-4.002, -5.66, 6.004], [-7.993, -1.412, 7.937], [-7.961, 4.234, 8.007], [-3.997, -1.4, 7.989], [-7.996, -7.164, 7.987], [-4.024, -7.069, 8.044], [-6.013, -2.8, 7.949], [-1.984, -2.782, 7.95], [-9.994, -2.756, 7.945], [-5.988, -8.559, 8.079], [-5.999, 2.73, 8.118], [-4.037, -5.359, 9.786], [-8.038, 0.082, 9.794], [-7.989, 5.748, 9.892], [-7.913, -5.669, 9.847], [-3.933, -0.019, 9.998], [-1.938, -4.16, 9.891], [-9.935, -4.238, 9.893], [-6.107, -4.081, 9.964], [-1.971, 1.428, 10.166], [-5.999, 1.313, 10.245], [-3.51, -1.783, 11.959], [-7.921, -7.146, 12.1], [-8.668, -1.067, 12.052], [-7.572, 4.829, 12.161], [-4.247, -5.779, 12.233], [-9.29, -3.531, 12.062], [-6.142, 3.103, 13.929], [-2.145, -4.696, 13.93], [-4.946, -3.614, 13.988], [-3.193, 2.181, 14.068], [-1.345, -1.752, 14.062], [-9.183, -5.441, 13.961], [-4.125, -10.294, 14.156], [-3.038, -7.349, 14.118], [-7.22, 0.122, 14.144], [-6.138, -6.404, 14.134], [-8.122, -2.806, 14.154], [-4.186, -0.745, 14.254], [-8.161, 2.046, 15.529], [-10.153, -3.623, 15.614], [-5.167, 1.153, 15.554], [-5.15, -8.328, 15.579], [-2.157, 0.172, 15.583], [-7.159, 4.879, 15.603], [-6.139, -1.722, 15.603], [-7.115, -4.569, 15.609], [-3.164, -2.682, 15.619], [-8.152, -7.388, 15.608], [-4.102, -5.499, 15.636], [-9.134, -0.787, 15.646], [-6.158, 2.989, 17.097], [-2.126, -4.557, 17.132], [-5.138, -3.611, 17.143], [-1.148, -1.738, 17.132], [-3.149, 2.058, 17.137], [-9.147, -5.498, 17.132], [-4.153, -10.218, 17.16], [-7.145, 0.174, 17.145], [-3.14, -7.398, 17.162], [-6.136, -6.441, 17.162], [-8.131, -2.677, 17.167], [-4.161, -0.767, 17.183], [-2.145, 0.163, 18.676], [-7.151, 4.873, 18.673], [-8.15, -7.385, 18.678], [-3.141, -2.668, 18.687], [-8.144, 2.049, 18.666], [-5.148, 1.113, 18.67], [-4.139, -5.5, 18.691], [-9.141, -0.785, 18.692], [-6.144, -1.726, 18.688], [-5.144, -8.332, 18.683], [-10.144, -3.619, 18.685], [-7.138, -4.559, 18.688], [-1.143, -1.725, 20.207], [-6.145, 2.993, 20.193], [-3.144, 2.048, 20.209], [-2.139, -4.557, 20.207], [-7.143, 0.162, 20.208], [-4.141, -0.781, 20.22], [-3.14, -7.386, 20.219], [-8.143, -2.671, 20.215], [-5.14, -3.614, 20.215], [-4.142, -10.22, 20.215], [-9.145, -5.503, 20.204], [-6.14, -6.443, 20.215], [-2.14, 0.16, 21.739], [-7.142, 4.877, 21.73], [-8.142, -7.389, 21.736], [-3.14, -2.669, 21.747], [-8.147, 2.049, 21.734], [-5.145, 1.104, 21.727], [-4.139, -5.5, 21.745], [-9.142, -0.782, 21.739], [-6.139, -1.727, 21.742], [-5.142, -8.332, 21.744], [-10.148, -3.614, 21.739], [-7.144, -4.558, 21.736]]}}, {"contact_face": "(111)", "contact_strains_percent": [6.6, 4.4], "area_angstrom2": 90.6, "formula": "Be47Ru35Te52Ti41", "electron_barrier_eV": 1.17, "hole_barrier_eV": 1.24, "interface_energy_J_per_m2": 1.45, "rough_electron_barriers_at_the_semiconductors_upper_and_lower_faces_from_the_field_in_its_middle_eV": [1.36, 0.98], "k_mesh": [4, 2, 1], "largest_force_eV_per_angstrom": 0.049, "relaxation_settled": true, "thickest_mixed_layer_angstrom": 1.7, "contact_atoms": 76, "contact_atoms_over_3.6_angstrom_from_the_semiconductors": 47, "structure_from_the_learned_potential": {"lattice_angstrom": [[-8.005, 0.0, 0.0], [-4.002, -11.32, 0.0], [-2.671, 1.044, 38.402]], "species": ["Ru", "Ru", "Ru", "Ru", "Ru", "Ti", "Ti", "Ti", "Ti", "Ti", "Ru", "Ru", "Ru", "Ru", "Ru", "Be", "Ti", "Ti", "Ti", "Ti", "Ti", "Ti", "Be", "Te", "Te", "Te", "Te", "Te", "Te", "Te", "Te", "Be", "Be", "Be", "Be", "Be", "Be", "Be", "Be", "Te", "Te", "Te", "Te", "Te", "Te", "Te", "Te", "Be", "Be", "Be", "Be", "Te", "Te", "Te", "Te", "Be", "Be", "Be", "Be", "Te", "Te", "Te", "Te", "Be", "Be", "Be", "Be", "Te", "Te", "Te", "Te", "Be", "Be", "Be", "Be", "Te", "Te", "Te", "Te", "Be", "Be", "Be", "Be", "Te", "Te", "Te", "Te", "Be", "Be", "Be", "Be", "Te", "Te", "Te", "Te", "Be", "Be", "Be", "Be", "Te", "Te", "Te", "Te", "Be", "Be", "Be", "Be", "Be", "Be", "Be", "Be", "Te", "Te", "Te", "Te", "Te", "Te", "Te", "Te", "Be", "Ti", "Ti", "Ti", "Ti", "Ti", "Ru", "Ru", "Ru", "Ru", "Ru", "Ti", "Ti", "Ti", "Ti", "Ti", "Ru", "Ru", "Ru", "Ru", "Ru", "Ti", "Ti", "Ti", "Ti", "Ti", "Ru", "Ru", "Ru", "Ru", "Ru", "Ti", "Ti", "Ti", "Ti", "Ti", "Ru", "Ru", "Ru", "Ru", "Ru", "Ti", "Ti", "Ti", "Ti", "Ti", "Ru", "Ru", "Ru", "Ru", "Ru", "Ti", "Ti", "Ti", "Ti", "Ti"], "cartesian_positions_angstrom": [[-6.016, -9.827, -16.068], [-10.019, -7.539, -15.936], [-5.999, -0.792, -15.929], [-6.004, -5.3, -15.809], [-1.999, -3.013, -15.789], [-11.42, -9.808, -15.143], [-3.318, -5.293, -15.006], [-7.253, -7.649, -14.996], [-7.328, -3.05, -14.948], [-3.219, -0.683, -14.93], [-8.697, -9.796, -14.381], [-4.697, -7.655, -14.345], [-0.658, -0.615, -14.303], [-8.691, -5.263, -14.226], [-4.656, -3.057, -14.174], [-5.915, -9.82, -13.899], [-5.992, -0.549, -13.577], [-10.031, -7.663, -13.543], [-5.914, -5.379, -13.392], [-1.925, -3.195, -13.299], [-4.106, -9.864, -12.277], [-7.827, -9.774, -12.253], [-5.939, -2.903, -12.156], [-7.945, -6.834, -11.99], [-3.876, -1.449, -11.975], [-8.005, -1.522, -11.859], [-4.067, -7.111, -11.797], [-2.03, -4.198, -10.137], [-9.974, -9.893, -10.108], [-6.014, -4.216, -10.028], [-5.99, -9.904, -10.004], [-8.073, -5.564, -9.908], [-8.0, -0.034, -9.891], [-3.986, -5.569, -9.883], [-3.98, -0.04, -9.861], [-2.004, -2.892, -8.058], [-9.996, -8.492, -8.008], [-6.007, -2.827, -7.986], [-5.996, -8.462, -7.972], [-8.006, -7.08, -8.015], [-3.99, -7.085, -7.997], [-8.011, -1.449, -7.965], [-3.995, -1.462, -7.96], [-10.006, -9.905, -6.004], [-6.004, -9.905, -6.004], [-6.004, -4.245, -6.004], [-2.001, -4.245, -6.004], [-8.005, -5.66, -6.004], [-4.002, -5.66, -6.004], [-4.002, 0.0, -6.004], [-8.005, 0.0, -6.004], [-8.005, -7.075, -4.002], [-4.002, -7.075, -4.002], [-4.002, -1.415, -4.002], [-8.005, -1.415, -4.002], [-6.004, -2.83, -4.002], [-2.001, -2.83, -4.002], [-6.004, -8.49, -4.002], [-10.006, -8.49, -4.002], [-6.004, -4.245, -2.001], [-2.001, -4.245, -2.001], [-6.004, -9.905, -2.001], [-10.006, -9.905, -2.001], [-4.002, 0.0, -2.001], [-8.005, 0.0, -2.001], [-4.002, -5.66, -2.001], [-8.005, -5.66, -2.001], [-4.002, -1.415, 0.0], [-8.005, -1.415, 0.0], [-4.002, -7.075, 0.0], [-8.005, -7.075, 0.0], [-6.004, -8.49, 0.0], [-10.006, -8.49, 0.0], [-2.001, -2.83, 0.0], [-6.004, -2.83, 0.0], [-6.004, -9.905, 2.001], [-10.006, -9.905, 2.001], [-2.001, -4.245, 2.001], [-6.004, -4.245, 2.001], [-4.002, -5.66, 2.001], [-8.005, -5.66, 2.001], [0.0, 0.0, 2.001], [-4.002, 0.0, 2.001], [-4.002, -7.075, 4.002], [-8.005, -7.075, 4.002], [-8.005, -1.415, 4.002], [-4.002, -1.415, 4.002], [-2.001, -2.83, 4.002], [-6.004, -2.83, 4.002], [-10.006, -8.49, 4.002], [-6.004, -8.49, 4.002], [-2.001, -4.245, 6.004], [-6.004, -4.245, 6.004], [-10.006, -9.905, 6.004], [-6.004, -9.905, 6.004], [0.0, 0.0, 6.004], [-4.002, 0.0, 6.004], [-8.005, -5.66, 6.004], [-4.002, -5.66, 6.004], [-8.008, -7.056, 7.966], [-8.006, -1.481, 7.973], [-4.0, -1.47, 7.983], [-4.005, -7.057, 7.996], [-10.006, -8.431, 7.942], [-6.012, -8.479, 8.01], [-6.002, -2.873, 8.048], [-2.005, -2.885, 8.051], [-0.029, 0.088, 9.767], [-3.952, 0.062, 9.83], [-3.986, -5.554, 9.892], [-8.02, -5.595, 9.9], [-10.004, -9.917, 9.916], [-5.998, -9.873, 10.024], [-6.012, -4.242, 10.168], [-2.003, -4.182, 10.228], [-8.023, -7.274, 11.715], [-4.156, -7.224, 11.898], [-8.178, -1.044, 11.93], [-4.098, -1.17, 11.941], [-10.057, -8.599, 11.993], [-2.087, -2.594, 13.064], [-6.145, -8.942, 13.035], [-10.117, -10.991, 13.17], [-6.156, -4.205, 13.223], [-10.041, -6.099, 13.264], [-3.361, -8.837, 13.958], [-7.368, -10.865, 14.001], [-7.347, -6.362, 14.116], [-7.309, -2.207, 14.116], [-3.461, -4.263, 14.202], [-4.786, -11.098, 14.62], [-4.781, -6.499, 14.714], [-4.736, -2.017, 14.728], [-8.722, -8.754, 14.711], [-8.634, -4.243, 14.94], [-10.071, -11.054, 15.575], [-2.052, -1.98, 15.61], [-6.013, -8.757, 15.581], [-10.064, -6.534, 15.65], [-6.045, -4.267, 15.744], [-3.381, -8.805, 16.442], [-7.367, -6.533, 16.546], [-3.394, -4.248, 16.57], [-7.378, -1.968, 16.541], [-7.371, -11.032, 16.441], [-4.7, -6.532, 17.365], [-8.723, -4.247, 17.437], [-4.71, -1.973, 17.36], [-4.705, -11.044, 17.319], [-8.701, -8.799, 17.308], [-10.024, -11.05, 18.214], [-6.01, -8.798, 18.183], [-10.046, -6.523, 18.236], [-6.045, -4.243, 18.265], [-2.049, -1.972, 18.231], [-3.342, -8.796, 19.048], [-7.362, -6.513, 19.073], [-3.375, -4.241, 19.114], [-7.368, -1.979, 19.11], [-7.352, -11.061, 19.048], [-4.694, -1.988, 19.945], [-4.676, -11.064, 19.894], [-8.673, -8.793, 19.863], [-4.685, -6.507, 19.904], [-8.71, -4.23, 19.947], [-10.001, -11.067, 20.803], [-5.998, -8.79, 20.724], [-10.019, -6.502, 20.797], [-6.025, -4.222, 20.838], [-2.02, -2.001, 20.84], [-3.338, -4.249, 21.712], [-7.336, -1.973, 21.714], [-7.336, -11.064, 21.617], [-3.328, -8.792, 21.555], [-7.35, -6.493, 21.594]]}, "structure_relaxed_in_r2scan": {"lattice_angstrom": [[-8.005, 0.0, 0.0], [-4.002, -11.32, 0.0], [-2.689, 1.0, 38.347]], "species": ["Ru", "Ru", "Ru", "Ru", "Ru", "Ti", "Ti", "Ti", "Ti", "Ti", "Ru", "Ru", "Ru", "Ru", "Ru", "Be", "Ti", "Ti", "Ti", "Ti", "Ti", "Ti", "Be", "Te", "Te", "Te", "Te", "Te", "Te", "Te", "Te", "Be", "Be", "Be", "Be", "Be", "Be", "Be", "Be", "Te", "Te", "Te", "Te", "Te", "Te", "Te", "Te", "Be", "Be", "Be", "Be", "Te", "Te", "Te", "Te", "Be", "Be", "Be", "Be", "Te", "Te", "Te", "Te", "Be", "Be", "Be", "Be", "Te", "Te", "Te", "Te", "Be", "Be", "Be", "Be", "Te", "Te", "Te", "Te", "Be", "Be", "Be", "Be", "Te", "Te", "Te", "Te", "Be", "Be", "Be", "Be", "Te", "Te", "Te", "Te", "Be", "Be", "Be", "Be", "Te", "Te", "Te", "Te", "Be", "Be", "Be", "Be", "Be", "Be", "Be", "Be", "Te", "Te", "Te", "Te", "Te", "Te", "Te", "Te", "Be", "Ti", "Ti", "Ti", "Ti", "Ti", "Ru", "Ru", "Ru", "Ru", "Ru", "Ti", "Ti", "Ti", "Ti", "Ti", "Ru", "Ru", "Ru", "Ru", "Ru", "Ti", "Ti", "Ti", "Ti", "Ti", "Ru", "Ru", "Ru", "Ru", "Ru", "Ti", "Ti", "Ti", "Ti", "Ti", "Ru", "Ru", "Ru", "Ru", "Ru", "Ti", "Ti", "Ti", "Ti", "Ti", "Ru", "Ru", "Ru", "Ru", "Ru", "Ti", "Ti", "Ti", "Ti", "Ti"], "cartesian_positions_angstrom": [[-6.019, -9.79, -16.065], [-10.006, -7.532, -15.947], [-5.998, -0.747, -15.918], [-5.98, -5.281, -15.818], [-1.978, -2.994, -15.78], [-11.445, -9.767, -15.164], [-3.29, -5.265, -15.031], [-7.268, -7.608, -15.016], [-7.307, -3.028, -14.929], [-3.238, -0.678, -14.941], [-8.68, -9.768, -14.384], [-4.681, -7.659, -14.32], [-0.653, -0.486, -14.25], [-8.701, -5.221, -14.203], [-4.657, -3.105, -14.158], [-6.029, -9.766, -13.915], [-5.979, -0.492, -13.561], [-10.016, -7.641, -13.568], [-5.855, -5.361, -13.411], [-1.981, -3.27, -13.256], [-4.241, -9.884, -12.326], [-7.83, -9.731, -12.236], [-5.94, -2.905, -12.199], [-7.904, -6.817, -12.018], [-3.868, -1.439, -11.977], [-8.027, -1.555, -11.883], [-4.039, -7.13, -11.784], [-2.021, -4.219, -10.112], [-9.988, -9.906, -10.102], [-5.997, -4.211, -10.036], [-6.004, -9.925, -9.978], [-8.049, -5.567, -9.934], [-8.001, -0.047, -9.932], [-3.982, -5.584, -9.901], [-4.0, -0.052, -9.887], [-2.0, -2.882, -8.063], [-9.998, -8.497, -8.022], [-6.003, -2.824, -8.003], [-6.001, -8.464, -7.98], [-8.006, -7.074, -8.014], [-3.996, -7.083, -7.985], [-8.007, -1.439, -7.975], [-3.997, -1.454, -7.964], [-10.006, -9.905, -6.004], [-6.004, -9.905, -6.004], [-6.004, -4.245, -6.004], [-2.001, -4.245, -6.004], [-8.005, -5.66, -6.004], [-4.002, -5.66, -6.004], [-4.002, 0.0, -6.004], [-8.005, 0.0, -6.004], [-8.005, -7.075, -4.002], [-4.002, -7.075, -4.002], [-4.002, -1.415, -4.002], [-8.005, -1.415, -4.002], [-6.004, -2.83, -4.002], [-2.001, -2.83, -4.002], [-6.004, -8.49, -4.002], [-10.006, -8.49, -4.002], [-6.004, -4.245, -2.001], [-2.001, -4.245, -2.001], [-6.004, -9.905, -2.001], [-10.006, -9.905, -2.001], [-4.002, 0.0, -2.001], [-8.005, 0.0, -2.001], [-4.002, -5.66, -2.001], [-8.005, -5.66, -2.001], [-4.002, -1.415, 0.0], [-8.005, -1.415, 0.0], [-4.002, -7.075, 0.0], [-8.005, -7.075, 0.0], [-6.004, -8.49, 0.0], [-10.006, -8.49, 0.0], [-2.001, -2.83, 0.0], [-6.004, -2.83, 0.0], [-6.004, -9.905, 2.001], [-10.006, -9.905, 2.001], [-2.001, -4.245, 2.001], [-6.004, -4.245, 2.001], [-4.002, -5.66, 2.001], [-8.005, -5.66, 2.001], [0.0, 0.0, 2.001], [-4.002, 0.0, 2.001], [-4.002, -7.075, 4.002], [-8.005, -7.075, 4.002], [-8.005, -1.415, 4.002], [-4.002, -1.415, 4.002], [-2.001, -2.83, 4.002], [-6.004, -2.83, 4.002], [-10.006, -8.49, 4.002], [-6.004, -8.49, 4.002], [-2.001, -4.245, 6.004], [-6.004, -4.245, 6.004], [-10.006, -9.905, 6.004], [-6.004, -9.905, 6.004], [0.0, 0.0, 6.004], [-4.002, 0.0, 6.004], [-8.005, -5.66, 6.004], [-4.002, -5.66, 6.004], [-8.013, -7.049, 7.966], [-8.014, -1.456, 7.985], [-4.003, -1.449, 7.991], [-4.011, -7.048, 7.997], [-10.013, -8.428, 7.958], [-6.015, -8.473, 8.02], [-6.006, -2.851, 8.057], [-2.009, -2.877, 8.075], [-0.029, 0.099, 9.818], [-3.973, 0.085, 9.86], [-3.992, -5.556, 9.922], [-8.024, -5.6, 9.927], [-10.015, -9.89, 9.924], [-6.008, -9.868, 10.017], [-6.021, -4.233, 10.145], [-2.005, -4.18, 10.213], [-7.993, -7.278, 11.736], [-4.13, -7.193, 11.912], [-8.174, -1.01, 11.983], [-4.111, -1.143, 11.97], [-10.033, -8.593, 12.026], [-2.093, -2.542, 13.12], [-6.093, -8.939, 13.016], [-10.118, -10.97, 13.199], [-6.12, -4.223, 13.193], [-10.018, -6.103, 13.288], [-3.317, -8.878, 13.954], [-7.311, -10.818, 13.987], [-7.304, -6.322, 14.112], [-7.249, -2.29, 14.11], [-3.419, -4.268, 14.209], [-4.799, -11.095, 14.63], [-4.745, -6.486, 14.742], [-4.714, -2.034, 14.752], [-8.701, -8.746, 14.719], [-8.615, -4.253, 14.968], [-10.074, -11.05, 15.597], [-2.061, -2.0, 15.635], [-6.005, -8.769, 15.594], [-10.054, -6.522, 15.665], [-6.025, -4.276, 15.767], [-3.383, -8.796, 16.449], [-7.337, -6.537, 16.551], [-3.395, -4.252, 16.6], [-7.375, -1.97, 16.537], [-7.367, -11.048, 16.446], [-4.687, -6.536, 17.36], [-8.708, -4.25, 17.44], [-4.706, -1.978, 17.369], [-4.702, -11.055, 17.314], [-8.693, -8.794, 17.287], [-10.02, -11.066, 18.19], [-6.003, -8.813, 18.141], [-10.031, -6.531, 18.208], [-6.028, -4.242, 18.237], [-2.04, -1.979, 18.207], [-3.343, -8.803, 19.012], [-7.361, -6.524, 19.049], [-3.36, -4.246, 19.107], [-7.369, -1.984, 19.098], [-7.361, -11.069, 19.032], [-4.698, -1.997, 19.936], [-4.683, -11.081, 19.865], [-8.669, -8.807, 19.826], [-4.684, -6.517, 19.87], [-8.707, -4.231, 19.942], [-10.014, -11.076, 20.77], [-6.029, -8.799, 20.681], [-10.023, -6.511, 20.755], [-6.023, -4.241, 20.798], [-2.019, -2.001, 20.819], [-3.336, -4.254, 21.642], [-7.334, -1.986, 21.655], [-7.35, -11.09, 21.567], [-3.347, -8.81, 21.481], [-7.354, -6.504, 21.524]]}}, {"contact_face": "(210)", "contact_strains_percent": [6.6, 1.1], "area_angstrom2": 68.0, "formula": "Be36Ru27Te43Ti28", "electron_barrier_eV": 1.89, "hole_barrier_eV": 0.52, "interface_energy_J_per_m2": 1.38, "rough_electron_barriers_at_the_semiconductors_upper_and_lower_faces_from_the_field_in_its_middle_eV": [2.22, 1.55], "k_mesh": [4, 4, 1], "largest_force_eV_per_angstrom": 0.059, "relaxation_settled": true, "thickest_mixed_layer_angstrom": 1.0, "contact_atoms": 55, "contact_atoms_over_3.6_angstrom_from_the_semiconductors": 32, "structure_from_the_learned_potential": {"lattice_angstrom": [[4.002, 5.66, 0.0], [-8.005, 5.66, 0.0], [3.159, -3.378, 41.408]], "species": ["Ti", "Ti", "Ti", "Ru", "Ru", "Ru", "Ti", "Ti", "Ti", "Ru", "Ru", "Be", "Ru", "Ti", "Ti", "Te", "Te", "Te", "Te", "Te", "Te", "Te", "Te", "Be", "Be", "Be", "Be", "Be", "Be", "Te", "Te", "Te", "Te", "Te", "Te", "Be", "Be", "Be", "Te", "Te", "Te", "Be", "Be", "Be", "Te", "Te", "Te", "Be", "Be", "Be", "Te", "Te", "Te", "Be", "Be", "Be", "Te", "Te", "Te", "Be", "Be", "Be", "Te", "Te", "Te", "Be", "Be", "Be", "Te", "Te", "Te", "Be", "Be", "Be", "Te", "Te", "Te", "Be", "Be", "Be", "Be", "Be", "Be", "Te", "Te", "Te", "Te", "Te", "Te", "Be", "Te", "Te", "Ti", "Ti", "Be", "Ru", "Ru", "Ru", "Ti", "Ti", "Ti", "Ru", "Ru", "Ru", "Ti", "Ti", "Ti", "Ru", "Ru", "Ru", "Ti", "Ti", "Ti", "Ru", "Ru", "Ru", "Ti", "Ti", "Ti", "Ru", "Ru", "Ru", "Ti", "Ti", "Ti", "Ru", "Ru", "Ru", "Ti", "Ti", "Ti", "Ru", "Ru", "Ru"], "cartesian_positions_angstrom": [[-0.953, 3.346, -17.529], [-6.242, 7.188, -17.441], [-3.6, 5.32, -17.36], [1.632, 4.148, -16.92], [-1.026, 6.021, -16.851], [-3.734, 7.952, -16.776], [-3.744, 10.64, -16.135], [-1.086, 8.761, -16.046], [1.477, 6.702, -15.998], [-5.369, 5.672, -15.606], [0.004, 2.024, -15.529], [-0.086, 4.461, -15.495], [-2.469, 3.729, -15.416], [-5.895, 8.935, -14.761], [-1.7, 6.2, -14.539], [-3.172, 8.588, -14.147], [3.083, 5.826, -13.766], [0.326, 7.724, -13.622], [-3.977, 5.257, -13.436], [-0.357, 3.748, -13.3], [-6.005, 7.173, -10.187], [-1.999, 7.165, -10.151], [2.002, 7.159, -10.105], [-4.01, 6.041, -9.554], [0.012, 0.385, -9.528], [-0.005, 6.037, -9.519], [-6.003, 8.459, -8.07], [-1.997, 8.465, -8.054], [-2.006, 2.812, -8.036], [-4.004, 4.238, -8.007], [-4.0, 9.885, -8.007], [0.0, 4.224, -7.997], [-2.001, 7.075, -6.004], [-6.004, 7.075, -6.004], [-2.001, 1.415, -6.004], [-4.002, 5.66, -6.004], [-8.005, 5.66, -6.004], [0.0, 5.66, -6.004], [-4.002, 4.245, -4.002], [-4.002, 9.905, -4.002], [0.0, 4.245, -4.002], [-2.001, 8.49, -4.002], [-6.004, 8.49, -4.002], [-2.001, 2.83, -4.002], [-2.001, 7.075, -2.001], [-6.004, 7.075, -2.001], [-2.001, 1.415, -2.001], [-4.002, 5.66, -2.001], [-8.005, 5.66, -2.001], [0.0, 5.66, -2.001], [-4.002, 4.245, 0.0], [-4.002, 9.905, 0.0], [0.0, 4.245, 0.0], [-2.001, 8.49, 0.0], [-6.004, 8.49, 0.0], [-2.001, 2.83, 0.0], [-2.001, 7.075, 2.001], [-6.004, 7.075, 2.001], [-2.001, 1.415, 2.001], [-4.002, 5.66, 2.001], [-8.005, 5.66, 2.001], [0.0, 5.66, 2.001], [-4.002, 4.245, 4.002], [-4.002, 9.905, 4.002], [0.0, 4.245, 4.002], [-2.001, 8.49, 4.002], [-6.004, 8.49, 4.002], [-2.001, 2.83, 4.002], [-2.001, 7.075, 6.004], [-6.004, 7.075, 6.004], [-2.001, 1.415, 6.004], [-4.002, 5.66, 6.004], [-8.005, 5.66, 6.004], [0.0, 5.66, 6.004], [-4.005, 4.222, 7.979], [0.01, 4.218, 7.994], [-4.013, 9.935, 8.056], [-2.0, 2.813, 8.029], [-2.039, 8.493, 8.033], [-5.974, 8.472, 8.061], [0.024, 6.048, 9.502], [-4.006, 5.986, 9.563], [3.962, 5.777, 10.036], [-1.999, 7.136, 10.078], [1.981, 7.223, 10.087], [-5.997, 7.126, 10.116], [-4.329, 10.3, 12.248], [-4.451, 4.253, 12.68], [0.382, 2.798, 13.209], [-5.177, 6.466, 13.567], [-2.879, 7.282, 13.642], [0.477, 6.291, 13.796], [3.12, 6.254, 14.329], [-2.562, 10.04, 14.409], [0.141, 8.544, 14.892], [-6.65, 7.02, 15.231], [-4.044, 5.219, 15.271], [-1.306, 3.26, 15.29], [1.122, 4.099, 15.68], [-1.501, 5.95, 15.787], [-4.322, 7.894, 15.873], [-4.313, 10.498, 16.44], [1.014, 6.779, 16.475], [-1.668, 8.631, 16.492], [-0.47, 1.874, 17.148], [-3.106, 3.748, 17.158], [-5.774, 5.574, 17.197], [-3.24, 6.398, 17.838], [-5.941, 8.28, 17.859], [-0.568, 4.53, 17.829], [-3.399, 9.012, 18.534], [1.94, 5.255, 18.473], [-0.7, 7.133, 18.511], [-4.848, 4.113, 19.19], [-7.524, 6.0, 19.204], [-2.171, 2.241, 19.193], [-4.99, 6.767, 19.886], [0.358, 3.002, 19.891], [-2.31, 4.893, 19.876], [-2.44, 7.539, 20.549], [-5.113, 9.425, 20.571], [0.237, 5.65, 20.539], [-2.573, 10.185, 21.202], [2.776, 6.415, 21.244], [0.106, 8.302, 21.226], [-4.038, 5.271, 21.862], [-6.725, 7.17, 21.894], [-1.355, 3.398, 21.913], [-4.158, 7.955, 22.534], [1.155, 4.184, 22.611], [-1.451, 6.029, 22.565], [-1.622, 8.669, 23.272], [-4.304, 10.573, 23.326], [1.045, 6.789, 23.237]]}, "structure_relaxed_in_r2scan": {"lattice_angstrom": [[4.002, 5.66, 0.0], [-8.005, 5.66, 0.0], [3.174, -3.355, 41.376]], "species": ["Ti", "Ti", "Ti", "Ru", "Ru", "Ru", "Ti", "Ti", "Ti", "Ru", "Ru", "Be", "Ru", "Ti", "Ti", "Te", "Te", "Te", "Te", "Te", "Te", "Te", "Te", "Be", "Be", "Be", "Be", "Be", "Be", "Te", "Te", "Te", "Te", "Te", "Te", "Be", "Be", "Be", "Te", "Te", "Te", "Be", "Be", "Be", "Te", "Te", "Te", "Be", "Be", "Be", "Te", "Te", "Te", "Be", "Be", "Be", "Te", "Te", "Te", "Be", "Be", "Be", "Te", "Te", "Te", "Be", "Be", "Be", "Te", "Te", "Te", "Be", "Be", "Be", "Te", "Te", "Te", "Be", "Be", "Be", "Be", "Be", "Be", "Te", "Te", "Te", "Te", "Te", "Te", "Be", "Te", "Te", "Ti", "Ti", "Be", "Ru", "Ru", "Ru", "Ti", "Ti", "Ti", "Ru", "Ru", "Ru", "Ti", "Ti", "Ti", "Ru", "Ru", "Ru", "Ti", "Ti", "Ti", "Ru", "Ru", "Ru", "Ti", "Ti", "Ti", "Ru", "Ru", "Ru", "Ti", "Ti", "Ti", "Ru", "Ru", "Ru", "Ti", "Ti", "Ti", "Ru", "Ru", "Ru"], "cartesian_positions_angstrom": [[-0.986, 3.291, -17.534], [-6.229, 7.157, -17.423], [-3.586, 5.277, -17.395], [1.579, 4.14, -16.953], [-1.034, 5.992, -16.904], [-3.783, 7.886, -16.834], [-3.724, 10.638, -16.164], [-1.072, 8.678, -16.136], [1.433, 6.626, -16.037], [-5.327, 5.551, -15.64], [0.0, 2.041, -15.538], [-0.167, 4.429, -15.512], [-2.565, 3.763, -15.492], [-5.887, 9.008, -14.793], [-1.698, 6.236, -14.551], [-3.132, 8.641, -14.24], [3.074, 5.848, -13.81], [0.352, 7.737, -13.682], [-3.954, 5.368, -13.395], [-0.224, 3.746, -13.292], [-6.002, 7.16, -10.157], [-1.995, 7.16, -10.13], [2.0, 7.155, -10.089], [-4.002, 6.012, -9.569], [0.008, 0.368, -9.527], [-0.004, 6.023, -9.514], [-6.003, 8.458, -8.052], [-1.996, 8.465, -8.04], [-2.007, 2.808, -8.024], [-4.003, 4.229, -7.998], [-3.999, 9.877, -7.998], [-0.001, 4.214, -7.989], [-2.001, 7.075, -6.004], [-6.004, 7.075, -6.004], [-2.001, 1.415, -6.004], [-4.002, 5.66, -6.004], [-8.005, 5.66, -6.004], [0.0, 5.66, -6.004], [-4.002, 4.245, -4.002], [-4.002, 9.905, -4.002], [0.0, 4.245, -4.002], [-2.001, 8.49, -4.002], [-6.004, 8.49, -4.002], [-2.001, 2.83, -4.002], [-2.001, 7.075, -2.001], [-6.004, 7.075, -2.001], [-2.001, 1.415, -2.001], [-4.002, 5.66, -2.001], [-8.005, 5.66, -2.001], [0.0, 5.66, -2.001], [-4.002, 4.245, 0.0], [-4.002, 9.905, 0.0], [0.0, 4.245, 0.0], [-2.001, 8.49, 0.0], [-6.004, 8.49, 0.0], [-2.001, 2.83, 0.0], [-2.001, 7.075, 2.001], [-6.004, 7.075, 2.001], [-2.001, 1.415, 2.001], [-4.002, 5.66, 2.001], [-8.005, 5.66, 2.001], [0.0, 5.66, 2.001], [-4.002, 4.245, 4.002], [-4.002, 9.905, 4.002], [0.0, 4.245, 4.002], [-2.001, 8.49, 4.002], [-6.004, 8.49, 4.002], [-2.001, 2.83, 4.002], [-2.001, 7.075, 6.004], [-6.004, 7.075, 6.004], [-2.001, 1.415, 6.004], [-4.002, 5.66, 6.004], [-8.005, 5.66, 6.004], [0.0, 5.66, 6.004], [-4.003, 4.222, 7.973], [0.017, 4.214, 7.986], [-4.002, 9.935, 8.045], [-1.998, 2.818, 8.017], [-2.029, 8.498, 8.022], [-5.965, 8.477, 8.05], [0.032, 6.046, 9.488], [-3.987, 5.986, 9.556], [3.99, 5.795, 10.003], [-1.981, 7.142, 10.07], [1.99, 7.216, 10.072], [-5.976, 7.132, 10.105], [-4.354, 10.32, 12.238], [-4.55, 4.301, 12.701], [0.342, 2.792, 13.229], [-5.209, 6.501, 13.63], [-2.88, 7.286, 13.729], [0.455, 6.281, 13.831], [3.08, 6.273, 14.322], [-2.64, 10.097, 14.431], [0.235, 8.568, 14.886], [-6.673, 7.055, 15.269], [-4.036, 5.2, 15.271], [-1.288, 3.223, 15.325], [1.165, 4.095, 15.706], [-1.5, 5.893, 15.834], [-4.358, 7.923, 15.911], [-4.318, 10.495, 16.446], [0.981, 6.792, 16.523], [-1.658, 8.606, 16.489], [-0.487, 1.841, 17.191], [-3.125, 3.708, 17.192], [-5.77, 5.525, 17.198], [-3.243, 6.372, 17.847], [-5.939, 8.274, 17.864], [-0.575, 4.496, 17.851], [-3.391, 8.991, 18.529], [1.939, 5.237, 18.486], [-0.712, 7.118, 18.514], [-4.857, 4.104, 19.182], [-7.52, 5.983, 19.182], [-2.177, 2.223, 19.202], [-4.988, 6.747, 19.848], [0.359, 2.978, 19.87], [-2.302, 4.878, 19.865], [-2.441, 7.532, 20.518], [-5.105, 9.408, 20.528], [0.236, 5.634, 20.512], [-2.569, 10.169, 21.18], [2.777, 6.402, 21.218], [0.112, 8.295, 21.22], [-4.033, 5.255, 21.821], [-6.72, 7.149, 21.842], [-1.364, 3.38, 21.863], [-4.168, 7.93, 22.474], [1.138, 4.167, 22.545], [-1.448, 6.012, 22.544], [-1.621, 8.666, 23.218], [-4.299, 10.541, 23.23], [1.043, 6.775, 23.177]]}}, {"contact_face": "(110)", "contact_strains_percent": [6.6, 6.6], "area_angstrom2": 45.3, "formula": "Be24Ru17Te29Ti20", "electron_barrier_eV": 1.76, "hole_barrier_eV": 0.65, "interface_energy_J_per_m2": 1.35, "rough_electron_barriers_at_the_semiconductors_upper_and_lower_faces_from_the_field_in_its_middle_eV": [1.09, 2.43], "k_mesh": [6, 4, 1], "largest_force_eV_per_angstrom": 0.036, "relaxation_settled": true, "thickest_mixed_layer_angstrom": 0.1, "contact_atoms": 37, "contact_atoms_over_3.6_angstrom_from_the_semiconductors": 21, "structure_from_the_learned_potential": {"lattice_angstrom": [[0.0, 5.66, 0.0], [-8.005, 0.0, 0.0], [-3.258, -0.755, 40.708]], "species": ["Ti", "Ru", "Ti", "Ti", "Ru", "Ru", "Ru", "Ru", "Ti", "Ti", "Te", "Ti", "Te", "Te", "Te", "Te", "Be", "Be", "Be", "Te", "Te", "Be", "Be", "Be", "Te", "Te", "Te", "Te", "Be", "Be", "Te", "Te", "Be", "Be", "Te", "Te", "Be", "Be", "Te", "Te", "Be", "Be", "Te", "Te", "Be", "Be", "Te", "Te", "Be", "Be", "Te", "Te", "Be", "Be", "Te", "Te", "Be", "Be", "Be", "Te", "Be", "Te", "Te", "Te", "Ti", "Ti", "Ru", "Ti", "Ru", "Ru", "Ti", "Ti", "Ti", "Ti", "Ti", "Ru", "Ru", "Ru", "Ti", "Ti", "Ti", "Ru", "Ru", "Ru", "Ti", "Ti", "Ti", "Ru", "Ru", "Ru"], "cartesian_positions_angstrom": [[-2.683, 5.208, -18.155], [-0.097, 4.28, -18.195], [-5.535, 3.317, -18.08], [-0.09, 1.408, -18.075], [-2.738, 2.325, -18.093], [-5.423, 0.473, -18.012], [-6.938, 2.541, -16.225], [-1.332, 0.313, -16.173], [-1.296, 3.352, -16.074], [-4.085, 1.687, -15.967], [-4.175, 4.557, -15.842], [-7.069, 5.252, -15.818], [-2.178, 1.684, -14.009], [-6.009, 1.532, -13.967], [-7.998, 4.341, -12.142], [-4.008, 4.341, -12.043], [-6.008, 2.976, -11.883], [-1.998, 3.018, -11.84], [-7.996, 5.655, -10.075], [-1.991, 1.423, -9.994], [-6.004, 1.426, -9.991], [-4.002, 5.663, -10.024], [-1.995, 2.84, -8.008], [-6.005, 2.843, -8.006], [0.002, 4.257, -8.018], [-3.998, 4.253, -7.995], [-6.004, 1.415, -6.004], [-2.001, 1.415, -6.004], [-4.002, 0.0, -6.004], [0.0, 0.0, -6.004], [-4.002, 4.245, -4.002], [0.0, 4.245, -4.002], [-2.001, 2.83, -4.002], [-6.004, 2.83, -4.002], [-2.001, 1.415, -2.001], [-6.004, 1.415, -2.001], [0.0, 0.0, -2.001], [-4.002, 0.0, -2.001], [0.0, 4.245, 0.0], [-4.002, 4.245, 0.0], [-6.004, 2.83, 0.0], [-2.001, 2.83, 0.0], [-6.004, 1.415, 2.001], [-2.001, 1.415, 2.001], [-4.002, 0.0, 2.001], [0.0, 0.0, 2.001], [-4.002, 4.245, 4.002], [0.0, 4.245, 4.002], [-2.001, 2.83, 4.002], [-6.004, 2.83, 4.002], [-2.001, 1.415, 6.004], [-6.004, 1.415, 6.004], [0.0, 0.0, 6.004], [-4.002, 0.0, 6.004], [-3.982, 4.211, 7.994], [-0.024, 4.232, 8.002], [-6.018, 2.873, 7.956], [-1.991, 2.783, 8.027], [-3.923, 5.711, 9.867], [-6.007, 1.4, 9.933], [-0.104, 5.625, 9.966], [-2.01, 1.513, 10.144], [-8.009, 4.186, 12.044], [-4.038, 4.659, 12.094], [-4.552, 1.895, 12.412], [-7.497, 1.311, 12.411], [-6.017, 1.611, 14.297], [-6.027, 4.447, 14.173], [-0.628, 5.504, 14.368], [-3.365, 3.342, 14.387], [-3.214, 0.552, 14.387], [-0.8, 2.644, 14.399], [-7.367, 0.651, 16.373], [-4.661, 2.558, 16.367], [-2.0, 4.432, 16.407], [-7.333, 3.508, 16.333], [-4.69, 5.362, 16.33], [-2.0, 1.595, 16.421], [-6.019, 4.438, 18.454], [-3.355, 0.65, 18.454], [-0.666, 2.549, 18.471], [-6.024, 1.609, 18.452], [-3.341, 3.483, 18.456], [-0.664, 5.369, 18.463], [-4.675, 2.545, 20.496], [-2.019, 4.433, 20.521], [-7.359, 0.667, 20.527], [-4.705, 5.383, 20.491], [-1.986, 1.59, 20.525], [-7.348, 3.496, 20.544]]}, "structure_relaxed_in_r2scan": {"lattice_angstrom": [[0.0, 5.66, 0.0], [-8.005, 0.0, 0.0], [-3.233, -0.806, 40.692]], "species": ["Ti", "Ru", "Ti", "Ti", "Ru", "Ru", "Ru", "Ru", "Ti", "Ti", "Te", "Ti", "Te", "Te", "Te", "Te", "Be", "Be", "Be", "Te", "Te", "Be", "Be", "Be", "Te", "Te", "Te", "Te", "Be", "Be", "Te", "Te", "Be", "Be", "Te", "Te", "Be", "Be", "Te", "Te", "Be", "Be", "Te", "Te", "Be", "Be", "Te", "Te", "Be", "Be", "Te", "Te", "Be", "Be", "Te", "Te", "Be", "Be", "Be", "Te", "Be", "Te", "Te", "Te", "Ti", "Ti", "Ru", "Ti", "Ru", "Ru", "Ti", "Ti", "Ti", "Ti", "Ti", "Ru", "Ru", "Ru", "Ti", "Ti", "Ti", "Ru", "Ru", "Ru", "Ti", "Ti", "Ti", "Ru", "Ru", "Ru"], "cartesian_positions_angstrom": [[-2.714, 5.29, -18.173], [-0.11, 4.32, -18.2], [-5.519, 3.372, -18.107], [-0.073, 1.449, -18.066], [-2.78, 2.401, -18.108], [-5.431, 0.505, -18.053], [-6.953, 2.683, -16.217], [-1.347, 0.312, -16.208], [-1.295, 3.359, -16.032], [-4.112, 1.686, -15.989], [-4.146, 4.569, -15.839], [-7.042, 5.287, -15.783], [-2.166, 1.657, -14.039], [-6.046, 1.571, -13.996], [-8.0, 4.318, -12.107], [-4.01, 4.322, -12.032], [-6.007, 2.971, -11.845], [-2.006, 3.004, -11.816], [-7.998, 5.658, -10.05], [-1.995, 1.413, -9.989], [-6.005, 1.415, -9.985], [-4.003, 5.659, -10.013], [-1.997, 2.838, -8.004], [-6.006, 2.839, -8.004], [0.0, 4.253, -8.012], [-4.001, 4.248, -7.994], [-6.004, 1.415, -6.004], [-2.001, 1.415, -6.004], [-4.002, 0.0, -6.004], [0.0, 0.0, -6.004], [-4.002, 4.245, -4.002], [0.0, 4.245, -4.002], [-2.001, 2.83, -4.002], [-6.004, 2.83, -4.002], [-2.001, 1.415, -2.001], [-6.004, 1.415, -2.001], [0.0, 0.0, -2.001], [-4.002, 0.0, -2.001], [0.0, 4.245, 0.0], [-4.002, 4.245, 0.0], [-6.004, 2.83, 0.0], [-2.001, 2.83, 0.0], [-6.004, 1.415, 2.001], [-2.001, 1.415, 2.001], [-4.002, 0.0, 2.001], [0.0, 0.0, 2.001], [-4.002, 4.245, 4.002], [0.0, 4.245, 4.002], [-2.001, 2.83, 4.002], [-6.004, 2.83, 4.002], [-2.001, 1.415, 6.004], [-6.004, 1.415, 6.004], [0.0, 0.0, 6.004], [-4.002, 0.0, 6.004], [-3.985, 4.216, 7.998], [-0.024, 4.234, 8.003], [-6.016, 2.87, 7.97], [-1.993, 2.78, 8.028], [-3.948, 5.708, 9.878], [-6.006, 1.4, 9.941], [-0.08, 5.634, 9.958], [-2.007, 1.492, 10.121], [-7.97, 4.211, 12.072], [-4.008, 4.634, 12.118], [-4.538, 1.871, 12.467], [-7.474, 1.344, 12.451], [-6.013, 1.621, 14.333], [-6.007, 4.465, 14.168], [-0.621, 5.535, 14.384], [-3.359, 3.324, 14.417], [-3.127, 0.538, 14.374], [-0.868, 2.671, 14.372], [-7.353, 0.656, 16.41], [-4.659, 2.564, 16.402], [-2.0, 4.435, 16.434], [-7.312, 3.512, 16.365], [-4.692, 5.37, 16.367], [-1.993, 1.601, 16.435], [-6.009, 4.433, 18.454], [-3.346, 0.654, 18.457], [-0.647, 2.568, 18.462], [-6.011, 1.608, 18.459], [-3.33, 3.479, 18.462], [-0.663, 5.386, 18.46], [-4.66, 2.542, 20.521], [-2.004, 4.442, 20.542], [-7.358, 0.675, 20.511], [-4.673, 5.394, 20.483], [-1.98, 1.594, 20.505], [-7.342, 3.497, 20.506]]}}], "notes_on_the_results": {"notes": ["in cells 1, 2, 3 and 4 the two interfaces together are rich in the semiconductor's anions, as the search could choose among a face's endings and add atoms; a real contact with fewer to draw on could have another barrier", "at hole barriers under 0.00 eV the Fermi level is inside r²SCAN's own valence band, whose holes may hold the barrier up", "in 1 of its 4 cells the two crystals have mixed, so the interface isn't abrupt: the barrier there is that of the mixed layer found, and not of the contact's own crystal and face, and the interface energy includes the heat of that reaction, as far as this thin cell and short search let it go", "the search could add or remove atoms at the chemical potentials given, as if from a reservoir, and the interface energy includes what that gained; had the two crystals been their only source, with pure elements left over, the same cells would give 2.16 J/m², or less if those elements reacted in turn"]}, "run_times": ["structure search with the learned potential PET-MAD, 6 runs (90 to 230 atoms): 418 to 1,015 s each on 16 vCPUs (AMD EPYC).", "r²SCAN relaxation in our DFT code (230 atoms): 611 s on 60 vCPUs (Intel Xeon).", "r²SCAN single point in our DFT code (230 atoms): 899 s on 60 vCPUs (AMD EPYC).", "r²SCAN relaxation in our DFT code, 3 runs (90 to 175 atoms): 110 to 304 s each on 16 vCPUs (AMD EPYC).", "r²SCAN single point in our DFT code, 3 runs (90 to 175 atoms): 138 to 208 s each on 16 vCPUs (AMD EPYC, Intel Xeon)."]}